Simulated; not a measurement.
{"formula": "MgSnF4", "space_group": "Cmc2_1", "property": "band gap under pressure", "method": {"name": "r²SCAN, from cells of slightly less and more volume with the shape and atoms relaxed, at 0 K", "program": "dft", "known_error": "In our tests of r²SCAN on nine mostly stiff crystals without moments, the gap's dE/d ln V was on average 1.0 eV from the measured one and its dE/dP 7 meV per GPa, though a soft crystal's error per GPa can be many times that."}, "notes": ["The slopes leave out spin–orbit coupling, which can change them.", "The remaining notes are on the crystal's structure and ground state.", "The gap of a halide in r²SCAN is typically 25 to 35% too narrow, by our tests."], "caution": "Some of these results are doubtful; see the notes after them.", "structure": {"cell": {"a": 4.115, "b": 14.284, "c": 5.696}, "sites": [["Mg", "4a", 0, 0.0886, 0], ["Sn", "4a", 0, 0.3443, 0.0614], ["F", "4a", 0, 0.0132, 0.2747], ["F", "4a", 0, 0.1759, 0.7204], ["F", "4a", 0, 0.2059, 0.1893], ["F", "4a", 0, 0.3949, 0.4348]], "relaxed_in": "r²SCAN", "starting_structure": "a calculated one from the Alexandria database"}, "values": {"gap_slope_with_pressure_meV_per_GPa": null, "gap_slope_with_log_volume_eV": null, "least_direct_gap_slope_with_log_volume_eV": 1.59, "hydrostatic_bulk_modulus_GPa": 42.4}, "ground_state": {"method": "r²SCAN", "program": "dft", "energy_above_hull_meV_per_atom": 34, "band_gap_eV": 4.9, "band_gap_with_spin_orbit_eV": 4.86, "magnetic_order": "none"}, "notes_on_the_results": {"notes": ["With 2% less and more volume (steps of 0.02 in ln V), and the shape and atoms relaxed, the pressure changes by +0.89 and −0.80 GPa, which is a bulk modulus of 42.4 GPa. Each 1% of volume changes a by 0.20%, b by 0.28% and c by 0.52%.", "The r²SCAN gap changes by −37 meV when squeezed and by +28 meV when stretched. Those make no single slope. The squeezed side alone gives a dE/d ln V of 1.83 eV and the stretched side 1.41, and neither counts as a result.", "The least direct gap changes by −35 meV when squeezed and by +29 meV when stretched, so its dE/d ln V is 1.59 eV and its dE/dP is −37.4 meV per GPa.", "The remaining notes are on the crystal's structure and ground state.", "Another structure of this formula, one from Alexandria in space group P-1, lies 6 meV per atom below the crystal."]}, "run_times": {"this_property": ["r²SCAN relaxation in a fixed cell, 6 runs (12 atoms, 216 k-points): from 10 s (2 steps) to 25 s (4 steps) on 16 vCPUs (Intel Xeon), summing to 1.8 min.", "r²SCAN single point with band energies, 3 runs (12 atoms, bands at 68 k-points): from 22 s (60 k-points) to 22 s (48 k-points) on 4 vCPUs (Intel Xeon), summing to 66 s.", "Together these used 33 vCPU-minutes."]}}